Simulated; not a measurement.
{"formula": "Rb2In2As2O7", "space_group": "P-3m1", "property": "relaxed structure and formation energy", "method": {"name": "r²SCAN", "program": "dft", "known_error": "On oxides and halides in our tests, it missed measured formation enthalpies by 0.07 eV per atom and volumes by 1% on average. Its competing phases and elements may have used any of our builds. Put on one zero, their energies agreed within 0.13 meV per atom in nine of ten, but about one magnetic run in fifty ended in another state."}, "notes": ["The hull is built from a list of measured and predicted phases of these elements, in the same method. Most of those were relaxed by a learned potential and then loosely by DFT, which in a few left the potential's cell as it was.", "A label such as O1 counts that element's sites, in the structure's order.", "The formation energy is relative to bcc Rb, tetragonal In, black As (not its usual form) and O₂ molecules.", "Our list of phases has no other structure of this formula, so none was compared.", "The gap in r²SCAN is typically 20 to 30% too narrow, by our tests."], "structure": {"cell": {"a": 5.868, "c": 9.314}, "sites": [["Rb", "2d", "1/3", "2/3", 0.4107], ["In", "2c", 0, 0, 0.2103], ["As", "2d", "1/3", "2/3", 0.7925], ["O", "1a", 0, 0, 0], ["O", "6i", 0.1835, 0.8165, 0.6936]], "relaxed_in": "r²SCAN", "before_relaxation": {"source": "a guess, made by putting other elements into a structure that a learned potential had relaxed, and scaling its cell", "space_group": "P-3m1", "cell": {"a": 5.752, "c": 9.114}, "sites": [["Rb", "2d", "1/3", "2/3", 0.4032], ["In", "2c", 0, 0, 0.1941], ["As", "2d", "1/3", "2/3", 0.8296], ["O", "1a", 0, 0, 0], ["O", "6i", 0.1715, 0.8285, 0.7248]]}}, "values": {"formation_energy_eV_per_atom": -1.632, "energy_above_hull_meV_per_atom": 91, "cohesive_energy_eV_per_atom": 4.09, "band_gap_eV": 3.43, "gap_is_direct": false, "least_direct_gap_eV": 3.45, "density_g_per_cm3": 3.96, "volume_Å3_per_atom": 21.36, "magnetic_order": "none", "dimensions_of_bonding": 3, "is_polar": false, "nearest_neighbours_Å": {"As–O": 1.78, "In–O": 1.96, "Rb–O": 3.04}, "neighbours": {"Rb": "9 O (3 at 3.04 and 6 at 3.10 Å)", "In": "4 O (1 at 1.96 and 3 at 2.07 Å) [InO₄ tetrahedron, angles 103 to 116°]", "As": "3 O at 1.78 Å [AsO₃ trigonal pyramid]", "O1": "2 In at 1.96 Å (180° apart)", "O2": "1 As at 1.78 Å, 1 In at 2.07 Å (As–O–In 123°) and 3 Rb (1 at 3.04 and 2 at 3.10 Å)"}, "shortest_distances_of_other_pairs_Å": {"Rb–Rb": 3.77, "Rb–In": 3.87, "In–In": 3.92}, "lowest_mixture_of_other_formulas": [{"formula": "RbAsO2", "space_group": "Pbcm", "share_of_atoms": 0.615, "formation_energy_eV_per_atom": -1.642, "structure_is_from": "the Materials Project"}, {"formula": "In2O3", "space_group": "Ia-3", "share_of_atoms": 0.385, "formation_energy_eV_per_atom": -1.851, "structure_is_from": "the Materials Project"}], "energy_above_that_mixture_meV_per_atom": 91}, "notes_on_the_results": {"notes": ["DFT reaches this structure both by itself and after a learned potential has taken the relaxation's first steps. No distortion of lower symmetry was looked for, except any that an order of spins or orbitals brings, so the crystal may be unstable against one.", "Through its 4 O, In shares corners with 1 In (In–O–In 180°) and 3 As. Through its 3 O, As shares corners with 3 In. That count leaves out Rb.", "No moments survive from a start with parallel spins.", "The band gap is indirect, from L to Γ. The least direct gap lies at Γ."]}, "run_times": {"relaxation_and_ground_state": ["The learned potential PET-MAD, first guess at the structure, which DFT may not use (13 atoms): 32 s on 4 vCPUs (Intel Xeon).", "r²SCAN single point, 3 runs (13 atoms): from 14 s (36 k-points, spin-polarised) to 16 s (196 k-points) on 4 vCPUs (Intel Xeon), summing to 46 s.", "r²SCAN relaxation, 2 runs (13 atoms, 36 k-points): 10 s (7 steps) and 14 s (5 steps) on 4 vCPUs (Intel Xeon).", "r²SCAN single point with band energies, 2 runs (13 atoms, 36 k-points): 11 s (bands at 21 k-points) and 20 s (bands at 47 k-points) on 4 vCPUs (Intel Xeon).", "Together these used 8.9 vCPU-minutes."]}}